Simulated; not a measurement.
{"formula": "Al5C3N", "space_group": "P6_3/mmc", "property": "refractive index and optical absorption", "method": {"name": "r²SCAN by independent particles, moved to HSE06's gap, without excitons, local fields, phonons or spin–orbit coupling", "program": "dft", "known_error": "In our tests on 54 crystals with direct gaps over 1.2 eV, it missed the refractive index measured below the gap by 3% on average, while Abbe numbers were about a quarter too high, and absorption near the edge was often only half the measured."}, "notes": ["The onsets share the error of HSE06's gap. In our tests on 150 semiconductors to which it gave 1 to 4 eV, HSE06 missed the measured gap by 0.3 eV on average, and was up to about 1 eV too narrow in ionic ones.", "The remaining notes are on the crystal's structure and ground state.", "A measured crystal that otherwise matches it is reported with a distortion to a lower symmetry, which the calculated one lacks.", "The gap in r²SCAN is typically 20 to 30% too narrow, by our tests."], "caution": "Some of these results are doubtful; see the notes after them.", "values": {"refractive_index_at_long_wavelengths": 2.49, "electronic_permittivity": 6.18, "refractive_index_at_589_nm": 2.59, "refractive_index_at_589_nm_by_polarisation": {"across c": 2.53, "along c": 2.7}, "birefringence_at_long_wavelengths": 0.145, "birefringence_at_589_nm": 0.17, "abbe_number": null, "onset_of_direct_absorption_at_1_per_μm_eV": 3.82, "onset_above_band_gap_eV": 1.5, "onset_of_direct_absorption_at_10_per_μm_eV": 4.54, "direct_absorption_at_589_nm_per_μm": 0, "efficiency_of_an_ideal_solar_cell_0.5_μm_thick_by_direct_absorption_percent": 0.3}, "structure": {"cell": {"a": 3.328, "c": 20.804}, "sites": [["Al", "2c", "1/3", "2/3", 0.25], ["Al", "4e", 0, 0, 0.1541], ["Al", "4f", "1/3", "2/3", 0.0479], ["C", "2a", 0, 0, 0], ["C", "4f", "1/3", "2/3", 0.1401], ["N", "2b", 0, 0, 0.25]], "relaxed_in": "r²SCAN", "starting_structure": "a measured one from the Crystallography Open Database"}, "ground_state": {"method": "r²SCAN", "program": "dft", "energy_above_hull_meV_per_atom": 46, "magnetic_order": "none"}, "notes_on_the_results": {"notes": ["Every transition is moved up by 0.52 eV, which makes the least direct gap 3.08 eV, as in HSE06. The band gap in HSE06 is 2.31 eV, and without phonons nothing is absorbed between the two.", "The transition across r²SCAN's least direct gap, at M, is weak: its Kane energy 2|p|²/m is 0.01 eV, as a mean over polarisations (0.02 across c and 0.00 along c). The first transition at that point whose mean Kane energy is 1 eV or more lies 1.12 eV higher.", "Direct absorption that is under 1 per μm, but can still matter in a thick piece, begins at the least direct gap of 3.08 eV.", "The polarisations' onsets lie close together: their spread, from where one reaches 1 per μm to where all do, is 0.03 eV.", "Up to 10 eV, the mean ε₂, smoothed, has peaks of 14 at 6.4 eV and 8.9 at 7.8 eV.", "The mean index rises by 0.0760 from 656 to 486 nm, for an Abbe number of 20.9, which doesn't count, since the crystal absorbs at or near those wavelengths.", "Sunlight (AM1.5G) offers 8.7 mA/cm² above the band gap of 2.31 eV, of which a film 500 nm thick on a mirror, with no reflection at its front, absorbs 0.2. With only the radiative loss of a perfect absorber with that gap, a film's efficiency would be 0.3%. That counts only direct absorption. With so indirect a gap a real film also absorbs with a phonon's help, as silicon does, and could be far more efficient.", "The remaining notes are on the crystal's structure and ground state.", "The crystal's relaxation began in space group P6_3mc with 18 atoms in the primitive cell, and ended within 0.03 Å of the higher symmetry of space group P6_3/mmc."]}, "run_times": {"this_property": ["HSE06 single point with band energies (18 atoms, 98 k-points, bands at 1 k-point): 22 s on 16 vCPUs (AMD EPYC).", "r²SCAN single point with independent-particle optics, 2 runs (18 atoms, 162 k-points): 6 s (1 k-point for the optics, 27 empty bands) and 82 s (47 empty bands) on 4 vCPUs (AMD EPYC).", "Together these used 12 vCPU-minutes."]}}